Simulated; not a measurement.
{"formula": "Hf6CuTe2", "space_group": "P-62m", "property": "optical response and colour of a metal", "method": {"name": "r²SCAN", "program": "dft", "known_error": "In our tests on 21 metals, its reflectance near 633 nm missed the measured one by 4 percentage points in the median, but by 19 to 28 in copper, TiN and AuAl₂, and in an earlier test by 38 in VN."}, "notes": ["The spectrum is that of independent particles, without local fields or spin–orbit coupling. The free electrons' damping isn't calculated, but taken as 0.1 eV. The transitions between bands are smeared by 0.1 eV, and their lifetimes, which would smooth peaks and dips, are left out.", "A reflectance is a flat surface's at normal incidence, and the colour is that of its mirror reflection in daylight. They and ε are means over polarisations. The film is free-standing and has that mean ε, and the sunlight is AM1.5G. The sphere is far smaller than the wavelength, and a value for a range is a mean over photon energy. The dip is the lowest clear local minimum from 390 to 750 nm, and its place is only rough.", "The lowest plasmon is taken as the first energy at which ε₁ rises through zero with an ε₂ under 2, or under 5 if that zero is sharp. The strongest peak of energy loss can lie far higher. Over 8 eV ε₁ often grazes zero, so the plasmon can be many eV wide, and another zero could have counted. Its energy hasn't been tested against measurement."], "values": {"unscreened_plasma_energy_of_free_electrons_eV": 2.41, "least_unscreened_plasma_energy_over_polarisations_eV": 1.19, "polarisation_of_plasmon_and_onset": "along c", "lowest_plasmon_eV": 18.33, "interband_onset_eV": null, "reflectance_percent": {"450 nm": 49, "550 nm": 50, "633 nm": 50, "650 nm": 52}, "permittivity_at_633_nm": {"ε1": 1.7, "ε2": 17}, "dip_in_reflectance": {"wavelength_nm": 410, "reflectance_percent": 44}, "interband_ε2": {"0.5 eV": 63, "0.75 eV": 46, "1 eV": 38, "1.25 eV": 33, "1.5 eV": 30, "2 eV": 17, "3 eV": 13, "5 eV": 9.6}, "colour_CIELAB": {"L*": 76, "a*": 1, "b*": 1, "C*": 1}, "sunlight_absorbed_by_an_opaque_piece_percent": 44, "daylight_through_a_10_nm_film_percent": 25, "width_of_hyperbolic_range_eV": 0.0, "absorption_of_a_small_sphere_in_water_um2_per_um3": {"400 to 700 nm": 14, "700 to 1350 nm": 4.6}, "mean_interband_ε2_from_800_to_2500_nm": 40}, "structure": {"cell": {"a": 7.542, "c": 3.771}, "sites": [["Hf", "3f", 0.4036, 0, 0], ["Hf", "3g", 0.7615, 0, 0.5], ["Cu", "1a", 0, 0, 0], ["Te", "2d", "1/3", "2/3", 0.5]], "relaxed_in": "r²SCAN", "starting_structure": "a calculated one from the Alexandria database"}, "ground_state": {"method": "r²SCAN", "program": "dft", "energy_above_hull_meV_per_atom": 20, "magnetic_order": "none"}, "notes_on_the_results": {"notes": ["The free electrons' plasma energy is 2.41 eV (1.2 across c and 3.8 along c). The plasmon is given for light polarised along c, where the crystal conducts best. That polarisation's ε₁ first rises through zero at 0.82 eV, but with an ε₂ of 35 that is too damped to count as a plasmon. The lowest zero that is sharp, or has little loss, is the plasmon at 18.33 eV.", "For light polarised along c, the ε₂ of the transitions between bands is already over 1 at 0.3 eV, the lowest energy that is looked at, so no onset is given. A clear window, in which it stays under 1 just above the plasmon, is looked for only where the plasmon lies under 5 eV.", "At 633 nm, by axis, ε is 3.1 + 17i across c and −1.1 + 18i along c. Depending on the polarisation, it reflects 49% across c and 53% along c, a contrast of 4 points.", "The absorption of a small sphere of it in water has no strong, clear peak between 0.5 and 5 eV, but rises to 50 μm² per μm³ by 5 eV. The sphere's plasmon needs ε₁ near −3.5 and a small ε₂.", "From 2.16 eV to 2.91 eV, ε₁ is negative for one polarisation and positive for another, and that is the widest of several such stretches. But to count as hyperbolic it has to be larger in size than ε₂ in both, and no such range is 0.05 eV wide. Within that stretch it comes nearest at 2.68 eV, where ε is 3.0 + 18i across c and −1.2 + 14i along c."]}, "run_times": {"this_property": ["r²SCAN single point with independent-particle optics (9 atoms, 432 k-points, 188 bands, k·p interpolation between the k-points): 2.2 min on 4 vCPUs (AMD EPYC)."]}}